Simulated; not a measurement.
{"series": "Quadrupole couplings: single H atoms in oxygen vacancies in amorphous In–Ga–Zn oxides with In:Ga = 1:3", "what_changes": "Zn's share of the cations, and the rate of cooling where the members' names differ in it", "about": "These values are gathered from the members' own records, and the series may have further members that aren't given here. A pair of members is compared in the methods that have both. The methods disagree on it if two put it in opposite orders, each by more than any stated margin, and it's otherwise too close to tell if one is within that margin. Signs are counted likewise. A percentage is null where the mean size is within the margin. Agreement between methods doesn't show that they're right.", "quantities": [{"quantity": "the mean over a film of the size of ²H's C_Q at an H on metal at charge +1, in MHz", "methods_and_checks": ["Plane-wave PAW DFT in VASP 6.6.1, with the potentials In_d, Ga_d_GW, Zn, O and H, at 450 eV, in a periodic amorphous cell of about 72 metal atoms, made self-consistent at the one k-point (¼, ¼, ¼). Each run begins with a rough one in PBEsol, which in a charged cell gives a BRMIX warning, as it starts from neutral atoms. Every run is a single point at a structure that r²SCAN relaxed in our DFT code, in a cell that a learned potential had quenched. A defect's structure is a minimum from a search about one site. It needn't be the lowest there, nor its charge the stable one. The cell has one defect for about 100 O, and a uniform background cancels any charge. Its O are matched to the perfect film's by the least movement, which also names any vacant site, and a distance from the defect is from the nearest of that site and its H. r²SCAN and LAK are meta-GGAs, and HSE06 is a screened hybrid. A quadrupole coupling, as NMR sees it, is C_Q = eQV_zz/h, where V_zz is the largest principal value in size of the electric field gradient at the nucleus, with the atoms at rest and no spin. η is that tensor's asymmetry, from 0 to 1, and near 1 the sign of C_Q means little. Q is 2.85783 for ²H, −25.58 for ¹⁷O, 772 for ¹¹⁵In, 107 for ⁷¹Ga and 122 for ⁶⁷Zn, in mb (Pyykkö, Mol. Phys. 116, 1328, 2018), the last good to 8%. The cores are frozen, so their polarisation is left out. The atoms described are any H, any hydroxyl's O, the nearest metal to any H on metal and, where electrons are trapped, the nearby metal or pair of metals whose spheres gain most s electrons in r²SCAN. Beside an H, those must also match the metals that hold the electrons in our DFT code. If that leaves no O or no metal, the most changed one is added, which is that within 4 Å whose 1s level the defect moves most, up or down. In, Ga and Zn count as bonded to O within 2.65, 2.35 and 2.5 Å, and to H within 2.45, 2.2 and 2.25, and H to O within 1.3. Against PySCF's r²SCAN with all electrons in 11 small molecules, the gradients at In, Ga and Zn were on average 10 to 12% too small with the usual potentials, and 2 to 4% with semicore ones, which free the next s and p shells. With either they were about 4% too small at O, and 3% too large at H. In four cells of amorphous InGaZnO₄, semicore potentials raised In's by 10%, Ga's by 9% and Zn's by 4%. No value here is corrected for that. In five defects' cells with the usual potentials, a cutoff of 600 eV or four k-points moved an element's in r²SCAN by under 1% on average. No larger cell was tried, and no second code has repeated a film. Against seven measured couplings of Zn, Ga and O in crystalline oxides and hydroxides, r²SCAN's median miss was 20%, which misses our bar of 15%, LAK's 20% and HSE06's 18%. r²SCAN's were 20 to 26% too small at three Ga, 43% at the one Zn, and up to 17% too large at three O. With semicore potentials, which we tried afterwards, its median miss was 18%. We found none at In or H, or in a film. Sites with no such form, which can be most of them, give no value. Two sites that lead to one form count once, and a quantity is over those that have it in all its methods. The methods share their atoms, so they can agree on a difference that is only the sample's scatter."], "members": [{"member": "In:Ga:Zn = 1:3:2, cooled at 10 K/ps", "note": "Over 24 values, with a standard error of about 0.003. In 2, the form lies over another that a wider search found at its site. In 1, the form leaves a lasting rearrangement of the film.", "r²SCAN": 0.063, "LAK": 0.065, "HSE06": 0.065}, {"member": "In:Ga:Zn = 1:3:6, cooled at 10 K/ps", "note": "Over 24 values, with a standard error of about 0.004. In 4, the form leaves a lasting rearrangement of the film.", "r²SCAN": 0.06, "LAK": 0.062, "HSE06": 0.062}], "agreement": {"margin": 0.005, "all methods": {"on_each_member's_sign": {"agree": 2, "disagree": 0}, "on_each_pair's_order": {"agree": 0, "disagree": 0, "too_close_to_tell": 1}}, "LAK against r²SCAN": {"on_each_member's_sign": {"agree": 2, "disagree": 0}, "on_each_pair's_order": {"agree": 0, "disagree": 0, "too_close_to_tell": 1}, "mean_difference": 0.002, "mean_absolute_difference_as_percent_of_the_mean_size": 3.3, "mean_absolute_difference_in_changes_between_members_as_percent_of_their_mean_size": null}, "HSE06 against r²SCAN": {"on_each_member's_sign": {"agree": 2, "disagree": 0}, "on_each_pair's_order": {"agree": 0, "disagree": 0, "too_close_to_tell": 1}, "mean_difference": 0.002, "mean_absolute_difference_as_percent_of_the_mean_size": 3.3, "mean_absolute_difference_in_changes_between_members_as_percent_of_their_mean_size": null}}}, {"quantity": "the mean over a film of the size of ²H's C_Q at an H on metal at charge −1 (with two electrons trapped on metals), in MHz", "methods_and_checks": ["Plane-wave PAW DFT in VASP 6.6.1, with the potentials In_d, Ga_d_GW, Zn, O and H, at 450 eV, in a periodic amorphous cell of about 72 metal atoms, made self-consistent at the one k-point (¼, ¼, ¼). Each run begins with a rough one in PBEsol, which in a charged cell gives a BRMIX warning, as it starts from neutral atoms. Every run is a single point at a structure that r²SCAN relaxed in our DFT code, in a cell that a learned potential had quenched. A defect's structure is a minimum from a search about one site. It needn't be the lowest there, nor its charge the stable one. The cell has one defect for about 100 O, and a uniform background cancels any charge. Its O are matched to the perfect film's by the least movement, which also names any vacant site, and a distance from the defect is from the nearest of that site and its H. r²SCAN and LAK are meta-GGAs, and HSE06 is a screened hybrid. A quadrupole coupling, as NMR sees it, is C_Q = eQV_zz/h, where V_zz is the largest principal value in size of the electric field gradient at the nucleus, with the atoms at rest and no spin. η is that tensor's asymmetry, from 0 to 1, and near 1 the sign of C_Q means little. Q is 2.85783 for ²H, −25.58 for ¹⁷O, 772 for ¹¹⁵In, 107 for ⁷¹Ga and 122 for ⁶⁷Zn, in mb (Pyykkö, Mol. Phys. 116, 1328, 2018), the last good to 8%. The cores are frozen, so their polarisation is left out. The atoms described are any H, any hydroxyl's O, the nearest metal to any H on metal and, where electrons are trapped, the nearby metal or pair of metals whose spheres gain most s electrons in r²SCAN. Beside an H, those must also match the metals that hold the electrons in our DFT code. If that leaves no O or no metal, the most changed one is added, which is that within 4 Å whose 1s level the defect moves most, up or down. In, Ga and Zn count as bonded to O within 2.65, 2.35 and 2.5 Å, and to H within 2.45, 2.2 and 2.25, and H to O within 1.3. Against PySCF's r²SCAN with all electrons in 11 small molecules, the gradients at In, Ga and Zn were on average 10 to 12% too small with the usual potentials, and 2 to 4% with semicore ones, which free the next s and p shells. With either they were about 4% too small at O, and 3% too large at H. In four cells of amorphous InGaZnO₄, semicore potentials raised In's by 10%, Ga's by 9% and Zn's by 4%. No value here is corrected for that. In five defects' cells with the usual potentials, a cutoff of 600 eV or four k-points moved an element's in r²SCAN by under 1% on average. No larger cell was tried, and no second code has repeated a film. Against seven measured couplings of Zn, Ga and O in crystalline oxides and hydroxides, r²SCAN's median miss was 20%, which misses our bar of 15%, LAK's 20% and HSE06's 18%. r²SCAN's were 20 to 26% too small at three Ga, 43% at the one Zn, and up to 17% too large at three O. With semicore potentials, which we tried afterwards, its median miss was 18%. We found none at In or H, or in a film. Sites with no such form, which can be most of them, give no value. Two sites that lead to one form count once, and a quantity is over those that have it in all its methods. The methods share their atoms, so they can agree on a difference that is only the sample's scatter."], "members": [{"member": "In:Ga:Zn = 1:3:2, cooled at 10 K/ps", "note": "Over 26 values, with a standard error of about 0.003. In 5, the form leaves a lasting rearrangement of the film. In 26, the form is of a sort that in HSE06 is almost never as stable as charge +1, except in Ga-rich films with no In. In 8, the form lies over another that a wider search found at its site. In 8, the form is shallow in r²SCAN, and may ionise in a larger cell. In 1, the form relaxes to another structure in HSE06.", "r²SCAN": 0.066, "LAK": 0.069, "HSE06": 0.068}, {"member": "In:Ga:Zn = 1:3:6, cooled at 10 K/ps", "note": "Over 31 values, with a standard error of about 0.003. In 2, the form leaves a lasting rearrangement of the film. In 31, the form is of a sort that in HSE06 is almost never as stable as charge +1, except in Ga-rich films with no In. In 14, the form is shallow in r²SCAN, and may ionise in a larger cell. In 16, the form lies over another that a wider search found at its site. In 1, the form relaxes to another structure in HSE06.", "r²SCAN": 0.064, "LAK": 0.066, "HSE06": 0.065}], "agreement": {"margin": 0.004, "all methods": {"on_each_member's_sign": {"agree": 2, "disagree": 0}, "on_each_pair's_order": {"agree": 0, "disagree": 0, "too_close_to_tell": 1}}, "LAK against r²SCAN": {"on_each_member's_sign": {"agree": 2, "disagree": 0}, "on_each_pair's_order": {"agree": 0, "disagree": 0, "too_close_to_tell": 1}, "mean_difference": 0.0025, "mean_absolute_difference_as_percent_of_the_mean_size": 3.8, "mean_absolute_difference_in_changes_between_members_as_percent_of_their_mean_size": null}, "HSE06 against r²SCAN": {"on_each_member's_sign": {"agree": 2, "disagree": 0}, "on_each_pair's_order": {"agree": 0, "disagree": 0, "too_close_to_tell": 1}, "mean_difference": 0.0015, "mean_absolute_difference_as_percent_of_the_mean_size": 2.3, "mean_absolute_difference_in_changes_between_members_as_percent_of_their_mean_size": null}}}, {"quantity": "the mean over a film of the size of ¹¹⁵In's C_Q at a metal with a share of the trapped electrons at charge −1 (with two electrons trapped on metals), in MHz", "methods_and_checks": ["Plane-wave PAW DFT in VASP 6.6.1, with the potentials In_d, Ga_d_GW, Zn, O and H, at 450 eV, in a periodic amorphous cell of about 72 metal atoms, made self-consistent at the one k-point (¼, ¼, ¼). Each run begins with a rough one in PBEsol, which in a charged cell gives a BRMIX warning, as it starts from neutral atoms. Every run is a single point at a structure that r²SCAN relaxed in our DFT code, in a cell that a learned potential had quenched. A defect's structure is a minimum from a search about one site. It needn't be the lowest there, nor its charge the stable one. The cell has one defect for about 100 O, and a uniform background cancels any charge. Its O are matched to the perfect film's by the least movement, which also names any vacant site, and a distance from the defect is from the nearest of that site and its H. r²SCAN and LAK are meta-GGAs, and HSE06 is a screened hybrid. A quadrupole coupling, as NMR sees it, is C_Q = eQV_zz/h, where V_zz is the largest principal value in size of the electric field gradient at the nucleus, with the atoms at rest and no spin. η is that tensor's asymmetry, from 0 to 1, and near 1 the sign of C_Q means little. Q is 2.85783 for ²H, −25.58 for ¹⁷O, 772 for ¹¹⁵In, 107 for ⁷¹Ga and 122 for ⁶⁷Zn, in mb (Pyykkö, Mol. Phys. 116, 1328, 2018), the last good to 8%. The cores are frozen, so their polarisation is left out. The atoms described are any H, any hydroxyl's O, the nearest metal to any H on metal and, where electrons are trapped, the nearby metal or pair of metals whose spheres gain most s electrons in r²SCAN. Beside an H, those must also match the metals that hold the electrons in our DFT code. If that leaves no O or no metal, the most changed one is added, which is that within 4 Å whose 1s level the defect moves most, up or down. In, Ga and Zn count as bonded to O within 2.65, 2.35 and 2.5 Å, and to H within 2.45, 2.2 and 2.25, and H to O within 1.3. Against PySCF's r²SCAN with all electrons in 11 small molecules, the gradients at In, Ga and Zn were on average 10 to 12% too small with the usual potentials, and 2 to 4% with semicore ones, which free the next s and p shells. With either they were about 4% too small at O, and 3% too large at H. In four cells of amorphous InGaZnO₄, semicore potentials raised In's by 10%, Ga's by 9% and Zn's by 4%. No value here is corrected for that. In five defects' cells with the usual potentials, a cutoff of 600 eV or four k-points moved an element's in r²SCAN by under 1% on average. No larger cell was tried, and no second code has repeated a film. Against seven measured couplings of Zn, Ga and O in crystalline oxides and hydroxides, r²SCAN's median miss was 20%, which misses our bar of 15%, LAK's 20% and HSE06's 18%. r²SCAN's were 20 to 26% too small at three Ga, 43% at the one Zn, and up to 17% too large at three O. With semicore potentials, which we tried afterwards, its median miss was 18%. We found none at In or H, or in a film. Sites with no such form, which can be most of them, give no value. Two sites that lead to one form count once, and a quantity is over those that have it in all its methods. The methods share their atoms, so they can agree on a difference that is only the sample's scatter."], "members": [{"member": "In:Ga:Zn = 1:3:2, cooled at 10 K/ps", "note": "Over 13 values, with a standard error of about 30. In 4, the form leaves a lasting rearrangement of the film. In 13, the form is of a sort that in HSE06 is almost never as stable as charge +1, except in Ga-rich films with no In. In 3, the form lies over another that a wider search found at its site. In 4, the form is shallow in r²SCAN, and may ionise in a larger cell.", "r²SCAN": 333.0, "LAK": 341.0, "HSE06": 353.0}, {"member": "In:Ga:Zn = 1:3:6, cooled at 10 K/ps", "note": "Over 8 values, with a standard error of about 27. In 6, the form is shallow in r²SCAN, and may ionise in a larger cell. In 8, the form is of a sort that in HSE06 is almost never as stable as charge +1, except in Ga-rich films with no In. In 5, the form lies over another that a wider search found at its site. In 1, the form leaves a lasting rearrangement of the film. In 1, the form relaxes to another structure in HSE06.", "r²SCAN": 273.0, "LAK": 281.0, "HSE06": 292.0}], "agreement": {"margin": 42.0, "all methods": {"on_each_member's_sign": {"agree": 2, "disagree": 0}, "on_each_pair's_order": {"agree": 1, "disagree": 0}}, "LAK against r²SCAN": {"on_each_member's_sign": {"agree": 2, "disagree": 0}, "on_each_pair's_order": {"agree": 1, "disagree": 0}, "mean_difference": 8.0, "mean_absolute_difference_as_percent_of_the_mean_size": 2.6, "mean_absolute_difference_in_changes_between_members_as_percent_of_their_mean_size": 0.0}, "HSE06 against r²SCAN": {"on_each_member's_sign": {"agree": 2, "disagree": 0}, "on_each_pair's_order": {"agree": 1, "disagree": 0}, "mean_difference": 19.5, "mean_absolute_difference_as_percent_of_the_mean_size": 6.4, "mean_absolute_difference_in_changes_between_members_as_percent_of_their_mean_size": 1.7}}}, {"quantity": "the mean over a film of the size of ¹⁷O's C_Q at the most changed O within 4 Å at charge +1, in MHz", "methods_and_checks": ["Plane-wave PAW DFT in VASP 6.6.1, with the potentials In_d, Ga_d_GW, Zn, O and H, at 450 eV, in a periodic amorphous cell of about 72 metal atoms, made self-consistent at the one k-point (¼, ¼, ¼). Each run begins with a rough one in PBEsol, which in a charged cell gives a BRMIX warning, as it starts from neutral atoms. Every run is a single point at a structure that r²SCAN relaxed in our DFT code, in a cell that a learned potential had quenched. A defect's structure is a minimum from a search about one site. It needn't be the lowest there, nor its charge the stable one. The cell has one defect for about 100 O, and a uniform background cancels any charge. Its O are matched to the perfect film's by the least movement, which also names any vacant site, and a distance from the defect is from the nearest of that site and its H. r²SCAN and LAK are meta-GGAs, and HSE06 is a screened hybrid. A quadrupole coupling, as NMR sees it, is C_Q = eQV_zz/h, where V_zz is the largest principal value in size of the electric field gradient at the nucleus, with the atoms at rest and no spin. η is that tensor's asymmetry, from 0 to 1, and near 1 the sign of C_Q means little. Q is 2.85783 for ²H, −25.58 for ¹⁷O, 772 for ¹¹⁵In, 107 for ⁷¹Ga and 122 for ⁶⁷Zn, in mb (Pyykkö, Mol. Phys. 116, 1328, 2018), the last good to 8%. The cores are frozen, so their polarisation is left out. The atoms described are any H, any hydroxyl's O, the nearest metal to any H on metal and, where electrons are trapped, the nearby metal or pair of metals whose spheres gain most s electrons in r²SCAN. Beside an H, those must also match the metals that hold the electrons in our DFT code. If that leaves no O or no metal, the most changed one is added, which is that within 4 Å whose 1s level the defect moves most, up or down. In, Ga and Zn count as bonded to O within 2.65, 2.35 and 2.5 Å, and to H within 2.45, 2.2 and 2.25, and H to O within 1.3. Against PySCF's r²SCAN with all electrons in 11 small molecules, the gradients at In, Ga and Zn were on average 10 to 12% too small with the usual potentials, and 2 to 4% with semicore ones, which free the next s and p shells. With either they were about 4% too small at O, and 3% too large at H. In four cells of amorphous InGaZnO₄, semicore potentials raised In's by 10%, Ga's by 9% and Zn's by 4%. No value here is corrected for that. In five defects' cells with the usual potentials, a cutoff of 600 eV or four k-points moved an element's in r²SCAN by under 1% on average. No larger cell was tried, and no second code has repeated a film. Against seven measured couplings of Zn, Ga and O in crystalline oxides and hydroxides, r²SCAN's median miss was 20%, which misses our bar of 15%, LAK's 20% and HSE06's 18%. r²SCAN's were 20 to 26% too small at three Ga, 43% at the one Zn, and up to 17% too large at three O. With semicore potentials, which we tried afterwards, its median miss was 18%. We found none at In or H, or in a film. Sites with no such form, which can be most of them, give no value. Two sites that lead to one form count once, and a quantity is over those that have it in all its methods. The methods share their atoms, so they can agree on a difference that is only the sample's scatter."], "members": [{"member": "In:Ga:Zn = 1:3:2, cooled at 10 K/ps", "note": "Over 24 values, with a standard error of about 0.30. In 2, the form lies over another that a wider search found at its site. In 1, the form leaves a lasting rearrangement of the film.", "r²SCAN": 4.16, "LAK": 3.93, "HSE06": 4.3}, {"member": "In:Ga:Zn = 1:3:6, cooled at 10 K/ps", "note": "Over 24 values, with a standard error of about 0.27. In 4, the form leaves a lasting rearrangement of the film.", "r²SCAN": 3.82, "LAK": 3.59, "HSE06": 3.97}], "agreement": {"margin": 0.42, "all methods": {"on_each_member's_sign": {"agree": 2, "disagree": 0}, "on_each_pair's_order": {"agree": 0, "disagree": 0, "too_close_to_tell": 1}}, "LAK against r²SCAN": {"on_each_member's_sign": {"agree": 2, "disagree": 0}, "on_each_pair's_order": {"agree": 0, "disagree": 0, "too_close_to_tell": 1}, "mean_difference": -0.23, "mean_absolute_difference_as_percent_of_the_mean_size": 5.8, "mean_absolute_difference_in_changes_between_members_as_percent_of_their_mean_size": null}, "HSE06 against r²SCAN": {"on_each_member's_sign": {"agree": 2, "disagree": 0}, "on_each_pair's_order": {"agree": 0, "disagree": 0, "too_close_to_tell": 1}, "mean_difference": 0.145, "mean_absolute_difference_as_percent_of_the_mean_size": 3.6, "mean_absolute_difference_in_changes_between_members_as_percent_of_their_mean_size": null}}}, {"quantity": "the mean over a film of the size of ¹⁷O's C_Q at the most changed O within 4 Å at charge −1 (with two electrons trapped on metals), in MHz", "methods_and_checks": ["Plane-wave PAW DFT in VASP 6.6.1, with the potentials In_d, Ga_d_GW, Zn, O and H, at 450 eV, in a periodic amorphous cell of about 72 metal atoms, made self-consistent at the one k-point (¼, ¼, ¼). Each run begins with a rough one in PBEsol, which in a charged cell gives a BRMIX warning, as it starts from neutral atoms. Every run is a single point at a structure that r²SCAN relaxed in our DFT code, in a cell that a learned potential had quenched. A defect's structure is a minimum from a search about one site. It needn't be the lowest there, nor its charge the stable one. The cell has one defect for about 100 O, and a uniform background cancels any charge. Its O are matched to the perfect film's by the least movement, which also names any vacant site, and a distance from the defect is from the nearest of that site and its H. r²SCAN and LAK are meta-GGAs, and HSE06 is a screened hybrid. A quadrupole coupling, as NMR sees it, is C_Q = eQV_zz/h, where V_zz is the largest principal value in size of the electric field gradient at the nucleus, with the atoms at rest and no spin. η is that tensor's asymmetry, from 0 to 1, and near 1 the sign of C_Q means little. Q is 2.85783 for ²H, −25.58 for ¹⁷O, 772 for ¹¹⁵In, 107 for ⁷¹Ga and 122 for ⁶⁷Zn, in mb (Pyykkö, Mol. Phys. 116, 1328, 2018), the last good to 8%. The cores are frozen, so their polarisation is left out. The atoms described are any H, any hydroxyl's O, the nearest metal to any H on metal and, where electrons are trapped, the nearby metal or pair of metals whose spheres gain most s electrons in r²SCAN. Beside an H, those must also match the metals that hold the electrons in our DFT code. If that leaves no O or no metal, the most changed one is added, which is that within 4 Å whose 1s level the defect moves most, up or down. In, Ga and Zn count as bonded to O within 2.65, 2.35 and 2.5 Å, and to H within 2.45, 2.2 and 2.25, and H to O within 1.3. Against PySCF's r²SCAN with all electrons in 11 small molecules, the gradients at In, Ga and Zn were on average 10 to 12% too small with the usual potentials, and 2 to 4% with semicore ones, which free the next s and p shells. With either they were about 4% too small at O, and 3% too large at H. In four cells of amorphous InGaZnO₄, semicore potentials raised In's by 10%, Ga's by 9% and Zn's by 4%. No value here is corrected for that. In five defects' cells with the usual potentials, a cutoff of 600 eV or four k-points moved an element's in r²SCAN by under 1% on average. No larger cell was tried, and no second code has repeated a film. Against seven measured couplings of Zn, Ga and O in crystalline oxides and hydroxides, r²SCAN's median miss was 20%, which misses our bar of 15%, LAK's 20% and HSE06's 18%. r²SCAN's were 20 to 26% too small at three Ga, 43% at the one Zn, and up to 17% too large at three O. With semicore potentials, which we tried afterwards, its median miss was 18%. We found none at In or H, or in a film. Sites with no such form, which can be most of them, give no value. Two sites that lead to one form count once, and a quantity is over those that have it in all its methods. The methods share their atoms, so they can agree on a difference that is only the sample's scatter."], "members": [{"member": "In:Ga:Zn = 1:3:2, cooled at 10 K/ps", "note": "Over 26 values, with a standard error of about 0.22. In 5, the form leaves a lasting rearrangement of the film. In 26, the form is of a sort that in HSE06 is almost never as stable as charge +1, except in Ga-rich films with no In. In 8, the form lies over another that a wider search found at its site. In 8, the form is shallow in r²SCAN, and may ionise in a larger cell. In 1, the form relaxes to another structure in HSE06.", "r²SCAN": 4.19, "LAK": 3.94, "HSE06": 4.36}, {"member": "In:Ga:Zn = 1:3:6, cooled at 10 K/ps", "note": "Over 31 values, with a standard error of about 0.26. In 2, the form leaves a lasting rearrangement of the film. In 31, the form is of a sort that in HSE06 is almost never as stable as charge +1, except in Ga-rich films with no In. In 14, the form is shallow in r²SCAN, and may ionise in a larger cell. In 16, the form lies over another that a wider search found at its site. In 1, the form relaxes to another structure in HSE06.", "r²SCAN": 3.44, "LAK": 3.23, "HSE06": 3.57}], "agreement": {"margin": 0.36, "all methods": {"on_each_member's_sign": {"agree": 2, "disagree": 0}, "on_each_pair's_order": {"agree": 1, "disagree": 0}}, "LAK against r²SCAN": {"on_each_member's_sign": {"agree": 2, "disagree": 0}, "on_each_pair's_order": {"agree": 1, "disagree": 0}, "mean_difference": -0.23, "mean_absolute_difference_as_percent_of_the_mean_size": 6.0, "mean_absolute_difference_in_changes_between_members_as_percent_of_their_mean_size": 5.3}, "HSE06 against r²SCAN": {"on_each_member's_sign": {"agree": 2, "disagree": 0}, "on_each_pair's_order": {"agree": 1, "disagree": 0}, "mean_difference": 0.15, "mean_absolute_difference_as_percent_of_the_mean_size": 3.9, "mean_absolute_difference_in_changes_between_members_as_percent_of_their_mean_size": 5.3}}}, {"quantity": "the mean over a film of the size of ⁶⁷Zn's C_Q at a metal with a share of the trapped electrons at charge −1 (with two electrons trapped on metals), in MHz", "methods_and_checks": ["Plane-wave PAW DFT in VASP 6.6.1, with the potentials In_d, Ga_d_GW, Zn, O and H, at 450 eV, in a periodic amorphous cell of about 72 metal atoms, made self-consistent at the one k-point (¼, ¼, ¼). Each run begins with a rough one in PBEsol, which in a charged cell gives a BRMIX warning, as it starts from neutral atoms. Every run is a single point at a structure that r²SCAN relaxed in our DFT code, in a cell that a learned potential had quenched. A defect's structure is a minimum from a search about one site. It needn't be the lowest there, nor its charge the stable one. The cell has one defect for about 100 O, and a uniform background cancels any charge. Its O are matched to the perfect film's by the least movement, which also names any vacant site, and a distance from the defect is from the nearest of that site and its H. r²SCAN and LAK are meta-GGAs, and HSE06 is a screened hybrid. A quadrupole coupling, as NMR sees it, is C_Q = eQV_zz/h, where V_zz is the largest principal value in size of the electric field gradient at the nucleus, with the atoms at rest and no spin. η is that tensor's asymmetry, from 0 to 1, and near 1 the sign of C_Q means little. Q is 2.85783 for ²H, −25.58 for ¹⁷O, 772 for ¹¹⁵In, 107 for ⁷¹Ga and 122 for ⁶⁷Zn, in mb (Pyykkö, Mol. Phys. 116, 1328, 2018), the last good to 8%. The cores are frozen, so their polarisation is left out. The atoms described are any H, any hydroxyl's O, the nearest metal to any H on metal and, where electrons are trapped, the nearby metal or pair of metals whose spheres gain most s electrons in r²SCAN. Beside an H, those must also match the metals that hold the electrons in our DFT code. If that leaves no O or no metal, the most changed one is added, which is that within 4 Å whose 1s level the defect moves most, up or down. In, Ga and Zn count as bonded to O within 2.65, 2.35 and 2.5 Å, and to H within 2.45, 2.2 and 2.25, and H to O within 1.3. Against PySCF's r²SCAN with all electrons in 11 small molecules, the gradients at In, Ga and Zn were on average 10 to 12% too small with the usual potentials, and 2 to 4% with semicore ones, which free the next s and p shells. With either they were about 4% too small at O, and 3% too large at H. In four cells of amorphous InGaZnO₄, semicore potentials raised In's by 10%, Ga's by 9% and Zn's by 4%. No value here is corrected for that. In five defects' cells with the usual potentials, a cutoff of 600 eV or four k-points moved an element's in r²SCAN by under 1% on average. No larger cell was tried, and no second code has repeated a film. Against seven measured couplings of Zn, Ga and O in crystalline oxides and hydroxides, r²SCAN's median miss was 20%, which misses our bar of 15%, LAK's 20% and HSE06's 18%. r²SCAN's were 20 to 26% too small at three Ga, 43% at the one Zn, and up to 17% too large at three O. With semicore potentials, which we tried afterwards, its median miss was 18%. We found none at In or H, or in a film. Sites with no such form, which can be most of them, give no value. Two sites that lead to one form count once, and a quantity is over those that have it in all its methods. The methods share their atoms, so they can agree on a difference that is only the sample's scatter."], "members": [{"member": "In:Ga:Zn = 1:3:2, cooled at 10 K/ps", "note": "Over 11 values, with a standard error of about 4.1. In 5, the form lies over another that a wider search found at its site. In 11, the form is of a sort that in HSE06 is almost never as stable as charge +1, except in Ga-rich films with no In. In 5, the form is shallow in r²SCAN, and may ionise in a larger cell. In 1, the form leaves a lasting rearrangement of the film.", "r²SCAN": 23.7, "LAK": 24.4, "HSE06": 24.7}, {"member": "In:Ga:Zn = 1:3:6, cooled at 10 K/ps", "note": "Over 21 values, with a standard error of about 2.4. In 1, the form leaves a lasting rearrangement of the film. In 21, the form is of a sort that in HSE06 is almost never as stable as charge +1, except in Ga-rich films with no In. In 12, the form is shallow in r²SCAN, and may ionise in a larger cell. In 10, the form lies over another that a wider search found at its site.", "r²SCAN": 25.7, "LAK": 26.3, "HSE06": 26.6}], "agreement": {"margin": 5.8, "all methods": {"on_each_member's_sign": {"agree": 2, "disagree": 0}, "on_each_pair's_order": {"agree": 0, "disagree": 0, "too_close_to_tell": 1}}, "LAK against r²SCAN": {"on_each_member's_sign": {"agree": 2, "disagree": 0}, "on_each_pair's_order": {"agree": 0, "disagree": 0, "too_close_to_tell": 1}, "mean_difference": 0.65, "mean_absolute_difference_as_percent_of_the_mean_size": 2.6, "mean_absolute_difference_in_changes_between_members_as_percent_of_their_mean_size": null}, "HSE06 against r²SCAN": {"on_each_member's_sign": {"agree": 2, "disagree": 0}, "on_each_pair's_order": {"agree": 0, "disagree": 0, "too_close_to_tell": 1}, "mean_difference": 0.95, "mean_absolute_difference_as_percent_of_the_mean_size": 3.8, "mean_absolute_difference_in_changes_between_members_as_percent_of_their_mean_size": null}}}, {"quantity": "the mean over a film of the size of ⁶⁷Zn's C_Q at the nearest metal to an H on metal at charge +1, in MHz", "methods_and_checks": ["Plane-wave PAW DFT in VASP 6.6.1, with the potentials In_d, Ga_d_GW, Zn, O and H, at 450 eV, in a periodic amorphous cell of about 72 metal atoms, made self-consistent at the one k-point (¼, ¼, ¼). Each run begins with a rough one in PBEsol, which in a charged cell gives a BRMIX warning, as it starts from neutral atoms. Every run is a single point at a structure that r²SCAN relaxed in our DFT code, in a cell that a learned potential had quenched. A defect's structure is a minimum from a search about one site. It needn't be the lowest there, nor its charge the stable one. The cell has one defect for about 100 O, and a uniform background cancels any charge. Its O are matched to the perfect film's by the least movement, which also names any vacant site, and a distance from the defect is from the nearest of that site and its H. r²SCAN and LAK are meta-GGAs, and HSE06 is a screened hybrid. A quadrupole coupling, as NMR sees it, is C_Q = eQV_zz/h, where V_zz is the largest principal value in size of the electric field gradient at the nucleus, with the atoms at rest and no spin. η is that tensor's asymmetry, from 0 to 1, and near 1 the sign of C_Q means little. Q is 2.85783 for ²H, −25.58 for ¹⁷O, 772 for ¹¹⁵In, 107 for ⁷¹Ga and 122 for ⁶⁷Zn, in mb (Pyykkö, Mol. Phys. 116, 1328, 2018), the last good to 8%. The cores are frozen, so their polarisation is left out. The atoms described are any H, any hydroxyl's O, the nearest metal to any H on metal and, where electrons are trapped, the nearby metal or pair of metals whose spheres gain most s electrons in r²SCAN. Beside an H, those must also match the metals that hold the electrons in our DFT code. If that leaves no O or no metal, the most changed one is added, which is that within 4 Å whose 1s level the defect moves most, up or down. In, Ga and Zn count as bonded to O within 2.65, 2.35 and 2.5 Å, and to H within 2.45, 2.2 and 2.25, and H to O within 1.3. Against PySCF's r²SCAN with all electrons in 11 small molecules, the gradients at In, Ga and Zn were on average 10 to 12% too small with the usual potentials, and 2 to 4% with semicore ones, which free the next s and p shells. With either they were about 4% too small at O, and 3% too large at H. In four cells of amorphous InGaZnO₄, semicore potentials raised In's by 10%, Ga's by 9% and Zn's by 4%. No value here is corrected for that. In five defects' cells with the usual potentials, a cutoff of 600 eV or four k-points moved an element's in r²SCAN by under 1% on average. No larger cell was tried, and no second code has repeated a film. Against seven measured couplings of Zn, Ga and O in crystalline oxides and hydroxides, r²SCAN's median miss was 20%, which misses our bar of 15%, LAK's 20% and HSE06's 18%. r²SCAN's were 20 to 26% too small at three Ga, 43% at the one Zn, and up to 17% too large at three O. With semicore potentials, which we tried afterwards, its median miss was 18%. We found none at In or H, or in a film. Sites with no such form, which can be most of them, give no value. Two sites that lead to one form count once, and a quantity is over those that have it in all its methods. The methods share their atoms, so they can agree on a difference that is only the sample's scatter."], "members": [{"member": "In:Ga:Zn = 1:3:2, cooled at 10 K/ps", "note": "Over 4 values, with a standard error of about 1.1.", "r²SCAN": 20.8, "LAK": 21.2, "HSE06": 21.5}, {"member": "In:Ga:Zn = 1:3:6, cooled at 10 K/ps", "note": "Over 9 values, with a standard error of about 4.7. In 1, the form leaves a lasting rearrangement of the film.", "r²SCAN": 24.7, "LAK": 25.1, "HSE06": 25.5}], "agreement": {"margin": 6.6, "all methods": {"on_each_member's_sign": {"agree": 2, "disagree": 0}, "on_each_pair's_order": {"agree": 0, "disagree": 0, "too_close_to_tell": 1}}, "LAK against r²SCAN": {"on_each_member's_sign": {"agree": 2, "disagree": 0}, "on_each_pair's_order": {"agree": 0, "disagree": 0, "too_close_to_tell": 1}, "mean_difference": 0.4, "mean_absolute_difference_as_percent_of_the_mean_size": 1.8, "mean_absolute_difference_in_changes_between_members_as_percent_of_their_mean_size": null}, "HSE06 against r²SCAN": {"on_each_member's_sign": {"agree": 2, "disagree": 0}, "on_each_pair's_order": {"agree": 0, "disagree": 0, "too_close_to_tell": 1}, "mean_difference": 0.75, "mean_absolute_difference_as_percent_of_the_mean_size": 3.3, "mean_absolute_difference_in_changes_between_members_as_percent_of_their_mean_size": null}}}, {"quantity": "the mean over a film of the size of ⁶⁷Zn's C_Q at the nearest metal to an H on metal at charge −1 (with two electrons trapped on metals), in MHz", "methods_and_checks": ["Plane-wave PAW DFT in VASP 6.6.1, with the potentials In_d, Ga_d_GW, Zn, O and H, at 450 eV, in a periodic amorphous cell of about 72 metal atoms, made self-consistent at the one k-point (¼, ¼, ¼). Each run begins with a rough one in PBEsol, which in a charged cell gives a BRMIX warning, as it starts from neutral atoms. Every run is a single point at a structure that r²SCAN relaxed in our DFT code, in a cell that a learned potential had quenched. A defect's structure is a minimum from a search about one site. It needn't be the lowest there, nor its charge the stable one. The cell has one defect for about 100 O, and a uniform background cancels any charge. Its O are matched to the perfect film's by the least movement, which also names any vacant site, and a distance from the defect is from the nearest of that site and its H. r²SCAN and LAK are meta-GGAs, and HSE06 is a screened hybrid. A quadrupole coupling, as NMR sees it, is C_Q = eQV_zz/h, where V_zz is the largest principal value in size of the electric field gradient at the nucleus, with the atoms at rest and no spin. η is that tensor's asymmetry, from 0 to 1, and near 1 the sign of C_Q means little. Q is 2.85783 for ²H, −25.58 for ¹⁷O, 772 for ¹¹⁵In, 107 for ⁷¹Ga and 122 for ⁶⁷Zn, in mb (Pyykkö, Mol. Phys. 116, 1328, 2018), the last good to 8%. The cores are frozen, so their polarisation is left out. The atoms described are any H, any hydroxyl's O, the nearest metal to any H on metal and, where electrons are trapped, the nearby metal or pair of metals whose spheres gain most s electrons in r²SCAN. Beside an H, those must also match the metals that hold the electrons in our DFT code. If that leaves no O or no metal, the most changed one is added, which is that within 4 Å whose 1s level the defect moves most, up or down. In, Ga and Zn count as bonded to O within 2.65, 2.35 and 2.5 Å, and to H within 2.45, 2.2 and 2.25, and H to O within 1.3. Against PySCF's r²SCAN with all electrons in 11 small molecules, the gradients at In, Ga and Zn were on average 10 to 12% too small with the usual potentials, and 2 to 4% with semicore ones, which free the next s and p shells. With either they were about 4% too small at O, and 3% too large at H. In four cells of amorphous InGaZnO₄, semicore potentials raised In's by 10%, Ga's by 9% and Zn's by 4%. No value here is corrected for that. In five defects' cells with the usual potentials, a cutoff of 600 eV or four k-points moved an element's in r²SCAN by under 1% on average. No larger cell was tried, and no second code has repeated a film. Against seven measured couplings of Zn, Ga and O in crystalline oxides and hydroxides, r²SCAN's median miss was 20%, which misses our bar of 15%, LAK's 20% and HSE06's 18%. r²SCAN's were 20 to 26% too small at three Ga, 43% at the one Zn, and up to 17% too large at three O. With semicore potentials, which we tried afterwards, its median miss was 18%. We found none at In or H, or in a film. Sites with no such form, which can be most of them, give no value. Two sites that lead to one form count once, and a quantity is over those that have it in all its methods. The methods share their atoms, so they can agree on a difference that is only the sample's scatter."], "members": [{"member": "In:Ga:Zn = 1:3:2, cooled at 10 K/ps", "note": "Over 9 values, with a standard error of about 2.7. In 2, the form lies over another that a wider search found at its site. In 9, the form is of a sort that in HSE06 is almost never as stable as charge +1, except in Ga-rich films with no In. In 1, the form leaves a lasting rearrangement of the film. In 1, the form relaxes to another structure in HSE06. In 2, the form is shallow in r²SCAN, and may ionise in a larger cell.", "r²SCAN": 25.8, "LAK": 26.3, "HSE06": 26.6}, {"member": "In:Ga:Zn = 1:3:6, cooled at 10 K/ps", "note": "Over 16 values, with a standard error of about 2.4. In 1, the form leaves a lasting rearrangement of the film. In 16, the form is of a sort that in HSE06 is almost never as stable as charge +1, except in Ga-rich films with no In. In 6, the form is shallow in r²SCAN, and may ionise in a larger cell. In 8, the form lies over another that a wider search found at its site.", "r²SCAN": 20.5, "LAK": 20.9, "HSE06": 21.0}], "agreement": {"margin": 3.8, "all methods": {"on_each_member's_sign": {"agree": 2, "disagree": 0}, "on_each_pair's_order": {"agree": 1, "disagree": 0}}, "LAK against r²SCAN": {"on_each_member's_sign": {"agree": 2, "disagree": 0}, "on_each_pair's_order": {"agree": 1, "disagree": 0}, "mean_difference": 0.45, "mean_absolute_difference_as_percent_of_the_mean_size": 1.9, "mean_absolute_difference_in_changes_between_members_as_percent_of_their_mean_size": 1.9}, "HSE06 against r²SCAN": {"on_each_member's_sign": {"agree": 2, "disagree": 0}, "on_each_pair's_order": {"agree": 1, "disagree": 0}, "mean_difference": 0.65, "mean_absolute_difference_as_percent_of_the_mean_size": 2.8, "mean_absolute_difference_in_changes_between_members_as_percent_of_their_mean_size": 5.7}}}, {"quantity": "the mean over a film of the size of ⁷¹Ga's C_Q at a metal with a share of the trapped electrons at charge −1 (with two electrons trapped on metals), in MHz", "methods_and_checks": ["Plane-wave PAW DFT in VASP 6.6.1, with the potentials In_d, Ga_d_GW, Zn, O and H, at 450 eV, in a periodic amorphous cell of about 72 metal atoms, made self-consistent at the one k-point (¼, ¼, ¼). Each run begins with a rough one in PBEsol, which in a charged cell gives a BRMIX warning, as it starts from neutral atoms. Every run is a single point at a structure that r²SCAN relaxed in our DFT code, in a cell that a learned potential had quenched. A defect's structure is a minimum from a search about one site. It needn't be the lowest there, nor its charge the stable one. The cell has one defect for about 100 O, and a uniform background cancels any charge. Its O are matched to the perfect film's by the least movement, which also names any vacant site, and a distance from the defect is from the nearest of that site and its H. r²SCAN and LAK are meta-GGAs, and HSE06 is a screened hybrid. A quadrupole coupling, as NMR sees it, is C_Q = eQV_zz/h, where V_zz is the largest principal value in size of the electric field gradient at the nucleus, with the atoms at rest and no spin. η is that tensor's asymmetry, from 0 to 1, and near 1 the sign of C_Q means little. Q is 2.85783 for ²H, −25.58 for ¹⁷O, 772 for ¹¹⁵In, 107 for ⁷¹Ga and 122 for ⁶⁷Zn, in mb (Pyykkö, Mol. Phys. 116, 1328, 2018), the last good to 8%. The cores are frozen, so their polarisation is left out. The atoms described are any H, any hydroxyl's O, the nearest metal to any H on metal and, where electrons are trapped, the nearby metal or pair of metals whose spheres gain most s electrons in r²SCAN. Beside an H, those must also match the metals that hold the electrons in our DFT code. If that leaves no O or no metal, the most changed one is added, which is that within 4 Å whose 1s level the defect moves most, up or down. In, Ga and Zn count as bonded to O within 2.65, 2.35 and 2.5 Å, and to H within 2.45, 2.2 and 2.25, and H to O within 1.3. Against PySCF's r²SCAN with all electrons in 11 small molecules, the gradients at In, Ga and Zn were on average 10 to 12% too small with the usual potentials, and 2 to 4% with semicore ones, which free the next s and p shells. With either they were about 4% too small at O, and 3% too large at H. In four cells of amorphous InGaZnO₄, semicore potentials raised In's by 10%, Ga's by 9% and Zn's by 4%. No value here is corrected for that. In five defects' cells with the usual potentials, a cutoff of 600 eV or four k-points moved an element's in r²SCAN by under 1% on average. No larger cell was tried, and no second code has repeated a film. Against seven measured couplings of Zn, Ga and O in crystalline oxides and hydroxides, r²SCAN's median miss was 20%, which misses our bar of 15%, LAK's 20% and HSE06's 18%. r²SCAN's were 20 to 26% too small at three Ga, 43% at the one Zn, and up to 17% too large at three O. With semicore potentials, which we tried afterwards, its median miss was 18%. We found none at In or H, or in a film. Sites with no such form, which can be most of them, give no value. Two sites that lead to one form count once, and a quantity is over those that have it in all its methods. The methods share their atoms, so they can agree on a difference that is only the sample's scatter."], "members": [{"member": "In:Ga:Zn = 1:3:2, cooled at 10 K/ps", "note": "Over 22 values, with a standard error of about 1.5. In 3, the form leaves a lasting rearrangement of the film. In 22, the form is of a sort that in HSE06 is almost never as stable as charge +1, except in Ga-rich films with no In. In 7, the form lies over another that a wider search found at its site. In 4, the form is shallow in r²SCAN, and may ionise in a larger cell. In 1, the form relaxes to another structure in HSE06.", "r²SCAN": 22.8, "LAK": 24.0, "HSE06": 23.8}, {"member": "In:Ga:Zn = 1:3:6, cooled at 10 K/ps", "note": "Over 23 values, with a standard error of about 1.2. In 7, the form is shallow in r²SCAN, and may ionise in a larger cell. In 14, the form lies over another that a wider search found at its site. In 23, the form is of a sort that in HSE06 is almost never as stable as charge +1, except in Ga-rich films with no In. In 1, the form leaves a lasting rearrangement of the film. In 1, the form relaxes to another structure in HSE06.", "r²SCAN": 19.7, "LAK": 20.9, "HSE06": 20.8}], "agreement": {"margin": 2.2, "all methods": {"on_each_member's_sign": {"agree": 2, "disagree": 0}, "on_each_pair's_order": {"agree": 1, "disagree": 0}}, "LAK against r²SCAN": {"on_each_member's_sign": {"agree": 2, "disagree": 0}, "on_each_pair's_order": {"agree": 1, "disagree": 0}, "mean_difference": 1.2, "mean_absolute_difference_as_percent_of_the_mean_size": 5.6, "mean_absolute_difference_in_changes_between_members_as_percent_of_their_mean_size": 0.0}, "HSE06 against r²SCAN": {"on_each_member's_sign": {"agree": 2, "disagree": 0}, "on_each_pair's_order": {"agree": 1, "disagree": 0}, "mean_difference": 1.05, "mean_absolute_difference_as_percent_of_the_mean_size": 4.9, "mean_absolute_difference_in_changes_between_members_as_percent_of_their_mean_size": 3.2}}}, {"quantity": "the mean over a film of the size of ⁷¹Ga's C_Q at the nearest metal to an H on metal at charge +1, in MHz", "methods_and_checks": ["Plane-wave PAW DFT in VASP 6.6.1, with the potentials In_d, Ga_d_GW, Zn, O and H, at 450 eV, in a periodic amorphous cell of about 72 metal atoms, made self-consistent at the one k-point (¼, ¼, ¼). Each run begins with a rough one in PBEsol, which in a charged cell gives a BRMIX warning, as it starts from neutral atoms. Every run is a single point at a structure that r²SCAN relaxed in our DFT code, in a cell that a learned potential had quenched. A defect's structure is a minimum from a search about one site. It needn't be the lowest there, nor its charge the stable one. The cell has one defect for about 100 O, and a uniform background cancels any charge. Its O are matched to the perfect film's by the least movement, which also names any vacant site, and a distance from the defect is from the nearest of that site and its H. r²SCAN and LAK are meta-GGAs, and HSE06 is a screened hybrid. A quadrupole coupling, as NMR sees it, is C_Q = eQV_zz/h, where V_zz is the largest principal value in size of the electric field gradient at the nucleus, with the atoms at rest and no spin. η is that tensor's asymmetry, from 0 to 1, and near 1 the sign of C_Q means little. Q is 2.85783 for ²H, −25.58 for ¹⁷O, 772 for ¹¹⁵In, 107 for ⁷¹Ga and 122 for ⁶⁷Zn, in mb (Pyykkö, Mol. Phys. 116, 1328, 2018), the last good to 8%. The cores are frozen, so their polarisation is left out. The atoms described are any H, any hydroxyl's O, the nearest metal to any H on metal and, where electrons are trapped, the nearby metal or pair of metals whose spheres gain most s electrons in r²SCAN. Beside an H, those must also match the metals that hold the electrons in our DFT code. If that leaves no O or no metal, the most changed one is added, which is that within 4 Å whose 1s level the defect moves most, up or down. In, Ga and Zn count as bonded to O within 2.65, 2.35 and 2.5 Å, and to H within 2.45, 2.2 and 2.25, and H to O within 1.3. Against PySCF's r²SCAN with all electrons in 11 small molecules, the gradients at In, Ga and Zn were on average 10 to 12% too small with the usual potentials, and 2 to 4% with semicore ones, which free the next s and p shells. With either they were about 4% too small at O, and 3% too large at H. In four cells of amorphous InGaZnO₄, semicore potentials raised In's by 10%, Ga's by 9% and Zn's by 4%. No value here is corrected for that. In five defects' cells with the usual potentials, a cutoff of 600 eV or four k-points moved an element's in r²SCAN by under 1% on average. No larger cell was tried, and no second code has repeated a film. Against seven measured couplings of Zn, Ga and O in crystalline oxides and hydroxides, r²SCAN's median miss was 20%, which misses our bar of 15%, LAK's 20% and HSE06's 18%. r²SCAN's were 20 to 26% too small at three Ga, 43% at the one Zn, and up to 17% too large at three O. With semicore potentials, which we tried afterwards, its median miss was 18%. We found none at In or H, or in a film. Sites with no such form, which can be most of them, give no value. Two sites that lead to one form count once, and a quantity is over those that have it in all its methods. The methods share their atoms, so they can agree on a difference that is only the sample's scatter."], "members": [{"member": "In:Ga:Zn = 1:3:2, cooled at 10 K/ps", "note": "Over 18 values, with a standard error of about 1.2. In 2, the form lies over another that a wider search found at its site. In 1, the form leaves a lasting rearrangement of the film.", "r²SCAN": 17.6, "LAK": 17.6, "HSE06": 18.3}, {"member": "In:Ga:Zn = 1:3:6, cooled at 10 K/ps", "note": "Over 13 values, with a standard error of about 1.8. In 2, the form leaves a lasting rearrangement of the film.", "r²SCAN": 16.2, "LAK": 16.1, "HSE06": 16.7}], "agreement": {"margin": 2.6, "all methods": {"on_each_member's_sign": {"agree": 2, "disagree": 0}, "on_each_pair's_order": {"agree": 0, "disagree": 0, "too_close_to_tell": 1}}, "LAK against r²SCAN": {"on_each_member's_sign": {"agree": 2, "disagree": 0}, "on_each_pair's_order": {"agree": 0, "disagree": 0, "too_close_to_tell": 1}, "mean_difference": -0.05, "mean_absolute_difference_as_percent_of_the_mean_size": 0.3, "mean_absolute_difference_in_changes_between_members_as_percent_of_their_mean_size": null}, "HSE06 against r²SCAN": {"on_each_member's_sign": {"agree": 2, "disagree": 0}, "on_each_pair's_order": {"agree": 0, "disagree": 0, "too_close_to_tell": 1}, "mean_difference": 0.6, "mean_absolute_difference_as_percent_of_the_mean_size": 3.6, "mean_absolute_difference_in_changes_between_members_as_percent_of_their_mean_size": null}}}, {"quantity": "the mean over a film of the size of ⁷¹Ga's C_Q at the nearest metal to an H on metal at charge −1 (with two electrons trapped on metals), in MHz", "methods_and_checks": ["Plane-wave PAW DFT in VASP 6.6.1, with the potentials In_d, Ga_d_GW, Zn, O and H, at 450 eV, in a periodic amorphous cell of about 72 metal atoms, made self-consistent at the one k-point (¼, ¼, ¼). Each run begins with a rough one in PBEsol, which in a charged cell gives a BRMIX warning, as it starts from neutral atoms. Every run is a single point at a structure that r²SCAN relaxed in our DFT code, in a cell that a learned potential had quenched. A defect's structure is a minimum from a search about one site. It needn't be the lowest there, nor its charge the stable one. The cell has one defect for about 100 O, and a uniform background cancels any charge. Its O are matched to the perfect film's by the least movement, which also names any vacant site, and a distance from the defect is from the nearest of that site and its H. r²SCAN and LAK are meta-GGAs, and HSE06 is a screened hybrid. A quadrupole coupling, as NMR sees it, is C_Q = eQV_zz/h, where V_zz is the largest principal value in size of the electric field gradient at the nucleus, with the atoms at rest and no spin. η is that tensor's asymmetry, from 0 to 1, and near 1 the sign of C_Q means little. Q is 2.85783 for ²H, −25.58 for ¹⁷O, 772 for ¹¹⁵In, 107 for ⁷¹Ga and 122 for ⁶⁷Zn, in mb (Pyykkö, Mol. Phys. 116, 1328, 2018), the last good to 8%. The cores are frozen, so their polarisation is left out. The atoms described are any H, any hydroxyl's O, the nearest metal to any H on metal and, where electrons are trapped, the nearby metal or pair of metals whose spheres gain most s electrons in r²SCAN. Beside an H, those must also match the metals that hold the electrons in our DFT code. If that leaves no O or no metal, the most changed one is added, which is that within 4 Å whose 1s level the defect moves most, up or down. In, Ga and Zn count as bonded to O within 2.65, 2.35 and 2.5 Å, and to H within 2.45, 2.2 and 2.25, and H to O within 1.3. Against PySCF's r²SCAN with all electrons in 11 small molecules, the gradients at In, Ga and Zn were on average 10 to 12% too small with the usual potentials, and 2 to 4% with semicore ones, which free the next s and p shells. With either they were about 4% too small at O, and 3% too large at H. In four cells of amorphous InGaZnO₄, semicore potentials raised In's by 10%, Ga's by 9% and Zn's by 4%. No value here is corrected for that. In five defects' cells with the usual potentials, a cutoff of 600 eV or four k-points moved an element's in r²SCAN by under 1% on average. No larger cell was tried, and no second code has repeated a film. Against seven measured couplings of Zn, Ga and O in crystalline oxides and hydroxides, r²SCAN's median miss was 20%, which misses our bar of 15%, LAK's 20% and HSE06's 18%. r²SCAN's were 20 to 26% too small at three Ga, 43% at the one Zn, and up to 17% too large at three O. With semicore potentials, which we tried afterwards, its median miss was 18%. We found none at In or H, or in a film. Sites with no such form, which can be most of them, give no value. Two sites that lead to one form count once, and a quantity is over those that have it in all its methods. The methods share their atoms, so they can agree on a difference that is only the sample's scatter."], "members": [{"member": "In:Ga:Zn = 1:3:2, cooled at 10 K/ps", "note": "Over 15 values, with a standard error of about 2.0. In 4, the form leaves a lasting rearrangement of the film. In 15, the form is of a sort that in HSE06 is almost never as stable as charge +1, except in Ga-rich films with no In. In 6, the form is shallow in r²SCAN, and may ionise in a larger cell. In 5, the form lies over another that a wider search found at its site.", "r²SCAN": 19.8, "LAK": 19.7, "HSE06": 20.4}, {"member": "In:Ga:Zn = 1:3:6, cooled at 10 K/ps", "note": "Over 11 values, with a standard error of about 1.9. In 7, the form is shallow in r²SCAN, and may ionise in a larger cell. In 11, the form is of a sort that in HSE06 is almost never as stable as charge +1, except in Ga-rich films with no In. In 5, the form lies over another that a wider search found at its site.", "r²SCAN": 21.0, "LAK": 21.0, "HSE06": 21.7}], "agreement": {"margin": 2.8, "all methods": {"on_each_member's_sign": {"agree": 2, "disagree": 0}, "on_each_pair's_order": {"agree": 0, "disagree": 0, "too_close_to_tell": 1}}, "LAK against r²SCAN": {"on_each_member's_sign": {"agree": 2, "disagree": 0}, "on_each_pair's_order": {"agree": 0, "disagree": 0, "too_close_to_tell": 1}, "mean_difference": -0.05, "mean_absolute_difference_as_percent_of_the_mean_size": 0.2, "mean_absolute_difference_in_changes_between_members_as_percent_of_their_mean_size": null}, "HSE06 against r²SCAN": {"on_each_member's_sign": {"agree": 2, "disagree": 0}, "on_each_pair's_order": {"agree": 0, "disagree": 0, "too_close_to_tell": 1}, "mean_difference": 0.65, "mean_absolute_difference_as_percent_of_the_mean_size": 3.2, "mean_absolute_difference_in_changes_between_members_as_percent_of_their_mean_size": null}}}]}